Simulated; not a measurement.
{"formula": "Rb3Ti3O(PO4)3(P2O7)", "space_group": "Pca2_1", "property": "relaxed structure and ground state", "method": {"name": "PBE", "program": "dft", "in_general": "The crystal is relaxed with density functional theory in a plane-wave PAW code, using PBE, a GGA functional, with spin. DFT starts from a learned potential's guess (PET-MAD or PET-OMat) where that lies near the starting structure, and from the starting structure too where the guess goes far. A few collinear magnetic orders are tried wherever a moment survives, and the relaxation keeps the starting symmetry unless such an order lowers it. All this is at 0 K, for perfectly ordered crystals, without zero-point energy, spin–orbit coupling, a Hubbard U or long-range dispersion forces."}, "structure": {"cell": {"a": 18.634, "b": 6.375, "c": 15.045}, "sites": [["Rb", "4a", 0.1491, 0.1341, 0], ["Rb", "4a", 0.1522, 0.1336, 0.5548], ["Rb", "4a", 0.1756, 0.1579, 0.2786], ["Ti", "4a", 0.0453, 0.7447, 0.1549], ["Ti", "4a", 0.0506, 0.7448, 0.3912], ["Ti", "4a", 0.1466, 0.7514, 0.7806], ["P", "4a", 0.0005, 0.2462, 0.4224], ["P", "4a", 0.009, 0.7541, 0.6246], ["P", "4a", 0.1012, 0.2533, 0.7779], ["P", "4a", 0.2232, 0.6433, 0.1276], ["P", "4a", 0.2264, 0.6449, 0.436], ["O", "4a", 0.0185, 0.7581, 0.0213], ["O", "4a", 0.0282, 0.7581, 0.5254], ["O", "4a", 0.0367, 0.4421, 0.1477], ["O", "4a", 0.0405, 0.0572, 0.1487], ["O", "4a", 0.0462, 0.4423, 0.3991], ["O", "4a", 0.0494, 0.057, 0.3979], ["O", "4a", 0.0537, 0.2503, 0.8621], ["O", "4a", 0.0579, 0.2498, 0.6905], ["O", "4a", 0.0687, 0.7599, 0.865], ["O", "4a", 0.0691, 0.7485, 0.2718], ["O", "4a", 0.0796, 0.761, 0.6803], ["O", "4a", 0.1484, 0.7492, 0.1217], ["O", "4a", 0.149, 0.4523, 0.7795], ["O", "4a", 0.1534, 0.0641, 0.78], ["O", "4a", 0.1543, 0.7538, 0.4142], ["O", "4a", 0.2138, 0.7589, 0.8834], ["O", "4a", 0.2227, 0.408, 0.1299], ["O", "4a", 0.227, 0.4099, 0.4319], ["O", "4a", 0.2373, 0.7307, 0.5378], ["O", "4a", 0.2324, 0.7556, 0.7005]], "relaxed_in": "PBE", "starting_structure": "a measured one from the Crystallography Open Database", "before_relaxation": {"space_group": "Pca2_1", "cell": {"a": 18.281, "b": 6.293, "c": 14.773}, "sites": [["Rb", "4a", 0.1493, 0.1345, 0], ["Rb", "4a", 0.1544, 0.1315, 0.5541], ["Rb", "4a", 0.1751, 0.1556, 0.2783], ["Ti", "4a", 0.0444, 0.7429, 0.1531], ["Ti", "4a", 0.051, 0.7427, 0.3904], ["Ti", "4a", 0.1474, 0.7527, 0.7808], ["P", "4a", 0.0018, 0.246, 0.4208], ["P", "4a", 0.0098, 0.7555, 0.6241], ["P", "4a", 0.1029, 0.2556, 0.7772], ["P", "4a", 0.2228, 0.645, 0.1281], ["P", "4a", 0.2265, 0.6449, 0.4366], ["O", "4a", 0.0163, 0.7577, 0.0199], ["O", "4a", 0.0284, 0.7577, 0.5237], ["O", "4a", 0.0357, 0.4382, 0.1477], ["O", "4a", 0.0393, 0.0532, 0.1478], ["O", "4a", 0.0494, 0.4421, 0.396], ["O", "4a", 0.0506, 0.0568, 0.396], ["O", "4a", 0.054, 0.2557, 0.8624], ["O", "4a", 0.0594, 0.2524, 0.6902], ["O", "4a", 0.0672, 0.7606, 0.862], ["O", "4a", 0.071, 0.748, 0.269], ["O", "4a", 0.0819, 0.7624, 0.6776], ["O", "4a", 0.1481, 0.7482, 0.1167], ["O", "4a", 0.1518, 0.4552, 0.78], ["O", "4a", 0.1548, 0.0643, 0.7798], ["O", "4a", 0.1546, 0.7575, 0.4126], ["O", "4a", 0.2128, 0.7625, 0.887], ["O", "4a", 0.2221, 0.4075, 0.1323], ["O", "4a", 0.2277, 0.4116, 0.4312], ["O", "4a", 0.2347, 0.7253, 0.5399], ["O", "4a", 0.2357, 0.7586, 0.7039]]}}, "values": {"volume_Å3_per_atom": 14.41, "density_g_per_cm3": 3.25, "formation_energy_eV_per_atom": -2.526, "band_gap_eV": 2.62, "least_direct_gap_eV": 2.66, "magnetic_order": "none"}, "measured": ["The calculation began from the structure of COD 2010096 (Duhlev, Acta Crystallographica Section C, 1994, doi:10.1107/S010827019400079X)."], "notes_on_the_results": {"notes": ["Relaxed Rb₃Ti₃O(PO₄)₃(P₂O₇): space group Pca2_1, 124 atoms in the primitive cell, 14.41 Å³ per atom, 3.25 g/cm³", "Neighbours: Rb1 has 11 O at 2.83 to 3.47 Å [1 more O at 3.63 Å]. Rb2 has 10 O at 2.79 to 3.42 Å [2 more O at 3.58 to 3.64 Å]. Rb3 has 12 O at 2.88 to 3.72 Å [1 more O at 3.77 Å]. Ti1, Ti2 and Ti3 have 6 O at 1.81 to 2.07 Å [TiO₆ octahedron, uneven bonds, angles 84 to 95°]. P1, P2, P3, P4 and P5 have 4 O at 1.50 to 1.64 Å. O1, O2, O4, O6 and O15 have 1 P at 1.53 to 1.56 Å, 1 Ti at 1.96 to 2.07 Å (P–O–Ti 142 to 177°) and 2 Rb at 3.03 to 3.43 Å. O3, O9 and O13 have 1 P at 1.55 Å and 1 Ti at 1.91 to 1.94 Å (P–O–Ti 144 to 172°). O5, O11, O16 and O20 have 1 P at 1.55 to 1.56 Å, 1 Ti at 1.93 to 2.00 Å (P–O–Ti 147 to 162°) and 1 Rb at 3.20 to 3.52 Å. O7, O8 and O12 have 1 P at 1.54 to 1.55 Å, 1 Ti at 1.98 to 2.00 Å (P–O–Ti 137 to 148°) and 1 Rb at 2.79 to 3.06 Å. O10 has 2 Ti at 1.81 and 1.83 Å (155° apart) and 1 Rb at 3.28 Å. O14 has 1 P at 1.55 Å, 1 Ti at 2.00 Å (P–O–Ti 137°) and 3 Rb (1 at 3.24, 1 at 3.34 and 1 at 3.42 Å). O17 and O18 have 1 P at 1.50 Å and 3 Rb at 2.88 to 3.13 Å. O19 has 2 P at 1.64 Å (136° apart) and 2 Rb at 3.03 and 3.38 Å. The shortest Rb–P distance is 3.53 Å, Ti–Ti 3.56 Å, Rb–Rb 3.79 Å and Rb–Ti 3.90 Å.", "Formation energy: −2.526 eV per atom, from bcc Rb (space group Im-3m), hcp Ti (space group P6_3/mmc), black P (space group Cmce; measured enthalpies usually start from red P or else from white P, which lies higher) and O₂ molecules.", "Magnetism: no moments survive from a start with parallel spins.", "Band gap (PBE): 2.62 eV, indirect, from Γ to a point near k = (0, 0.3, 0). At their nearest, the two edges' k-points lie 0.30 Å⁻¹ apart. The least direct gap is 2.66 eV, at Γ. Here k is in the reciprocal axes of the conventional cell."]}, "run_times": {"this_calculation": ["The learned potential PET-MAD, first guess at the structure, which DFT may not use (124 atoms): 45 s on 4 vCPUs (AMD EPYC).", "PBE single point, 2 runs (124 atoms): 59 s (6 k-points, spin-polarised) and 89 s (30 k-points) on 16 vCPUs (AMD EPYC).", "PBE relaxation (124 atoms, 6 k-points, 8 steps): 63 s on 16 vCPUs (AMD EPYC).", "PBE single point with band energies, 3 runs (124 atoms, 6 k-points): from 57 s (bands at 10 k-points) to 96 s (bands at 24 k-points) on 16 vCPUs (AMD EPYC), summing to 3.6 min.", "Together these used 2.0 vCPU-hours."]}}